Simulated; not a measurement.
{"formula": "TlCm3O6", "space_group": "Cmc2_1", "property": "relaxed structure and formation energy", "method": {"name": "r²SCAN", "program": "dft", "known_error": "On compounds of Pa to Cm in our tests, with or without rVV10, it missed over 50 measured formation enthalpies by 0.07 to 0.08 eV per atom and 147 volumes by 2.2% on average."}, "notes": ["DFT took every step of the relaxation. No distortion of lower symmetry was looked for, except any that an order of spins or orbitals brings, so the crystal may be unstable against one.", "The values with spin–orbit coupling rest on a further run, with no atom moved and the spins started along c. All the others leave it out. With Pa to Cm we haven't tested the coupling's effect on the formation energy against measurement, and it can differ much between functionals and between programs.", "The hull is built from a list of measured and predicted phases of these elements, in the same method. Most of those were relaxed by a learned potential and then loosely by DFT, which in a few left the potential's cell as it was.", "In our tests the cohesive energies of Th to Cm missed by up to 1 eV per atom.", "Without spin–orbit coupling, which lowers free atoms of Tl, Pb, Bi and Po, the cohesive energy is too high.", "The density takes Cm's mass number as 247.", "A label such as Cm1 counts that element's sites, in the structure's order.", "Nearly all the compounds of Cm from which the hull is built are copies of like elements' compounds, so a missing competing phase is likelier than usual.", "Curium has no stable isotope, so this crystal is radioactive.", "Its gap is called direct or indirect in the zone of the magnetic cell, which is twice as large as the crystal's primitive cell and folds its bands.", "Its band edges weren't searched for again with spin–orbit coupling, so its gap with that may be too wide. Its two gaps alone don't show whether spin–orbit coupling has inverted the bands.", "With spin–orbit coupling a gap in r²SCAN is usually too narrow, unless the bands are inverted, so it needn't be nearer the real one than the gap without.", "r²SCAN can choose the wrong magnetic order, or give one to a crystal that really has none."], "values": {"formation_energy_eV_per_atom": -2.822, "energy_above_hull_meV_per_atom": 7, "cohesive_energy_eV_per_atom": 5.87, "band_gap_eV": 0.58, "gap_is_direct": false, "least_direct_gap_eV": 0.66, "density_g_per_cm3": 11.26, "volume_Å3_per_atom": 15.36, "magnetic_order": "antiferromagnetic", "kind_of_order_is_decided_in_this_method": true, "net_moment_μB_per_formula_unit": 0.0, "formation_energy_with_spin_orbit_eV_per_atom": -2.797, "band_gap_with_spin_orbit_eV": 0.29, "dimensions_of_bonding": 3, "is_polar": true, "nearest_neighbours_Å": {"Tl–O": 2.09, "Cm–O": 2.32}, "neighbours": {"Tl": "5 O (4 at 2.09 to 2.20 and 1 at 2.90 Å)", "Cm1": "7 O (2 at 2.38, 3 at 2.39 and 2 at 2.51 Å)", "Cm2": "7 O at 2.32 to 2.65 Å", "O1": "2 Tl at 2.18 and 2.90 Å and 4 Cm (2 at 2.63 and 2 at 2.65 Å)", "O2 and O4": "1 Tl at 2.09 to 2.20 Å and 3 Cm at 2.34 to 2.51 Å", "O3": "4 Cm at 2.32 to 2.39 Å"}, "shortest_distances_of_other_pairs_Å": {"Tl–Cm": 3.48, "Cm–Cm": 3.62}, "lowest_mixture_of_other_formulas": [{"formula": "Cm7O12", "space_group": "R-3", "share_of_atoms": 0.814, "formation_energy_eV_per_atom": -3.306, "structure_is_by_analogy": true}, {"formula": "Tl4O3", "space_group": "P2_1/m", "share_of_atoms": 0.15, "formation_energy_eV_per_atom": -0.727, "structure_is_from": "the Materials Project"}, {"formula": "Tl2O3", "space_group": "Ia-3", "share_of_atoms": 0.036, "formation_energy_eV_per_atom": -0.783, "structure_is_from": "the Materials Project"}], "energy_above_that_mixture_meV_per_atom": 7}, "structure": {"cell": {"a": 9.222, "b": 11.542, "c": 5.774}, "sites": [["Tl", "4a", 0, 0.1808, 0], ["Cm", "4a", 0, 0.3994, 0.4346], ["Cm", "8b", 0.1963, 0.1059, 0.4916], ["O", "4a", 0, 0.0226, 0.2058], ["O", "4a", 0, 0.2213, 0.6464], ["O", "8b", 0.16, 0.4818, 0.713], ["O", "8b", 0.1656, 0.2664, 0.2146]], "relaxed_in": "r²SCAN", "before_relaxation": {"source": "a guess, made by putting other elements into another crystal's structure, with its cell estimated from like compounds, by learned potentials and a fit to DFT's volumes", "space_group": "Cmc2_1", "cell": {"a": 9.199, "b": 11.542, "c": 5.764}, "sites": [["Tl", "4a", 0, 0.1829, 0], ["Cm", "4a", 0, 0.4005, 0.4343], ["Cm", "8b", 0.197, 0.1059, 0.4896], ["O", "4a", 0, 0.0235, 0.2119], ["O", "4a", 0, 0.2198, 0.6415], ["O", "8b", 0.16, 0.482, 0.712], ["O", "8b", 0.1665, 0.2678, 0.2185]]}}, "notes_on_the_results": {"notes": ["Through its 5 O, Tl shares edges with 7 Cm, and corners with 2 Tl (Tl–O–Tl 177°) and 3 Cm. Through its 7 O, Cm1 shares edges with 1 Tl and 8 Cm, and corners with 1 Tl and 2 Cm. Through its 7 O, Cm2 shares a face with 1 Cm, edges with 3 Tl and 5 Cm, and corners with 1 Tl and 5 Cm.", "The formation energy is relative to hcp Tl, antiferromagnetic distorted double hcp Cm and O₂ molecules.", "Another structure of this formula, one built by analogy in space group R-3, lies 13 meV per atom above the crystal.", "The relaxed crystal is itself among the listed phases, one built by analogy with a form of Sm₃GaO₆.", "At its size, the gap in r²SCAN is typically 20 to 40% too narrow, by our tests, and can be under half the real one."]}, "run_times": {"relaxation_and_ground_state": ["r²SCAN single point, 3 runs (20 atoms, spin-polarised): from 68 s (36 k-points) to 2.0 min (48 k-points, light settings) on 4 vCPUs, summing to 5.0 min.", "r²SCAN single point, 22 runs (spin-polarised): from 19 s (20 atoms, 48 k-points, light settings) to 1.8 min (20 atoms, 128 k-points) on 16 vCPUs, summing to 19 min.", "r²SCAN relaxation (20 atoms, 75 k-points, spin-polarised, 7 steps): 3.0 min on 16 vCPUs (Intel Xeon).", "r²SCAN single point with band energies, 3 runs (40 atoms, spin-polarised): from 2.0 min (24 k-points, bands at 12 k-points) to 10 min (64 k-points, bands at 93 k-points) on 16 vCPUs (Intel Xeon), summing to 16 min.", "r²SCAN+SOC single point with band energies (40 atoms, 24 k-points, bands at 12 k-points): 27 min on 16 vCPUs (Intel Xeon).", "Together these used 18 vCPU-hours."]}}